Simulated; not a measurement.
{"formula": "WNi14Ge", "space_group": "P4/mmm", "property": "electric field gradients and quadrupole couplings", "method": {"name": "r²SCAN", "program": "our DFT code", "known_error": "In our tests on 74 crystals, none a known magnet or with a U, 83 quadrupole couplings lay typically 10% from the measured ones, but small ones can be far off, and in four salts with nearly degenerate d orbitals Fe's Mössbauer splittings were mostly 1.6 to 3 times too large."}, "notes": ["The gradients are for atoms at rest. Vzz is the tensor's principal value of largest size. A coupling is the size of eQVzz/h, for the isotope's tabulated quadrupole moment Q (Stone, IAEA, INDC(NDS)-0833, 2021). A site's number counts its element's sites in the structure's order.", "Spin–orbit coupling is left out, which can move the gradients at and beside W. In our tests it moved some heavy elements' by next to nothing, and Bi's in Bi₂Se₃ by over half.", "We haven't compared a gradient at W with measurement, so the known error doesn't cover it.", "The gradients are those of the magnetic state, whose order, uneven filling of the orbitals or slight distortion can give a site a gradient or an asymmetry that the structure's symmetry forbids. Where it makes a site's atoms differ, the largest is given. An NQR line leaves out the hyperfine field of that order, which would split it.", "The remaining notes are on the crystal's structure and ground state.", "r²SCAN can give a metal moments that are too large, or that the real one lacks, and can choose the wrong order."], "caution": "Some of these results are doubtful; see the notes after them.", "values": {"sites": {"W": {"Vzz_1e21_V_per_m2": -5.59, "asymmetry": 0.0}, "Ni1": {"Vzz_1e21_V_per_m2": 2.72, "asymmetry": 0.0, "isotope": "61Ni", "quadrupole_coupling_size_MHz": 10.6, "highest_NQR_line_MHz": 5.32}, "Ni2": {"Vzz_1e21_V_per_m2": -3.21, "asymmetry": 0.0, "isotope": "61Ni", "quadrupole_coupling_size_MHz": 12.6, "highest_NQR_line_MHz": 6.28}, "Ni3": {"Vzz_1e21_V_per_m2": -2.42, "asymmetry": 0.47, "isotope": "61Ni", "quadrupole_coupling_size_MHz": 9.48, "highest_NQR_line_MHz": 4.91}, "Ni4": {"Vzz_1e21_V_per_m2": 4.79, "asymmetry": 0.98, "isotope": "61Ni", "quadrupole_coupling_size_MHz": 18.7, "highest_NQR_line_MHz": 10.8}, "Ni5": {"Vzz_1e21_V_per_m2": 1.41, "asymmetry": 0.84, "isotope": "61Ni", "quadrupole_coupling_size_MHz": 5.51, "highest_NQR_line_MHz": 3.06}, "Ge": {"Vzz_1e21_V_per_m2": -1.14, "asymmetry": 0.0, "Vzz_axis": "along c", "isotope": "73Ge", "quadrupole_coupling_size_MHz": 5.42, "highest_NQR_line_MHz": 0.903}}}, "structure": {"cell": {"a": 5.003, "c": 6.999}, "sites": [["W", "1a", 0, 0, 0], ["Ni", "1b", 0, 0, 0.5], ["Ni", "1d", 0.5, 0.5, 0.5], ["Ni", "2e", 0, 0.5, 0.5], ["Ni", "2f", 0, 0.5, 0], ["Ni", "8r", 0.2507, 0.2507, 0.2539], ["Ge", "1c", 0.5, 0.5, 0]], "relaxed_in": "r²SCAN", "starting_structure": "a calculated one from the Alexandria database"}, "ground_state": {"method": "r²SCAN", "program": "our DFT code", "energy_above_hull_meV_per_atom": 51, "magnetic_order": "antiferromagnetic", "kind_of_order_is_decided_in_this_method": false}, "notes_on_the_results": {"notes": ["By Löwdin's projections, Ge's p orbital along the axis of Vzz holds 1.11 electrons, and the two across it 1.08 each on average. These counts move charge from anions to cations, so they compare only between sites with like neighbours, and to about 0.03 electron. In our tests an imbalance of under 0.2 electron followed the gradient poorly.", "The gradient at Ni1, Ni2, Ni3, Ni4 and Ni5 is less sure than the known error says. In our repeats of gradients over 0.3 × 10²¹ V/m² that passed our other checks, our DFT code's and VASP's sizes differed by over a quarter at 17 of 48 sites of Ni and 12 of 44 of Ir, against 4% of all others.", "At W, Ni1, Ni2, Ni3, Ni4 and Ni5, a coarser mesh of k-points may change the gradient by up to a quarter, or by 0.04 × 10²¹ V/m² where it is small.", "Where the asymmetry is near 1, Vzz's sign and axis say little.", "The remaining notes are on the crystal's structure and ground state.", "The magnetic order is undecided, since the lowest states are too close to rank with confidence."]}, "run_times": {"this_property": ["Our DFT code, r²SCAN single point with electric field gradients, 2 runs (32 atoms, spin-polarised): 1.9 min (144 k-points) and 2.3 min (300 k-points) on 16 vCPUs (Intel Xeon).", "Our DFT code, r²SCAN single point (32 atoms, 588 k-points, spin-polarised): 3.0 min on 16 vCPUs (AMD EPYC).", "Together these used 1.9 vCPU-hours."]}}